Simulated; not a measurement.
{"formula": "BaCaSn3", "space_group": "Cmce", "property": "surface energy and work function", "of": {"face": "(0 0 1)", "termination": "half a plane of Ba, with BaSn at 1.49 Å beneath it as cut"}, "method": {"name": "r²SCAN on a slab", "program": "dft", "known_error": "In our r²SCAN tests, work functions were 0.2 eV too low on average and up to 0.7 (37 faces of 16 crystals), and five elements' mean surface energies within 21% of measurement; compounds' are untested."}, "notes": ["The surface stress is rough: in our test on one face of a metal, it went from 0.8 to 1.9 N/m with the mesh and the thickness.", "The cut leaves half of one plane on each side, and a face that ends in a whole plane can have very different values.", "The cut breaks 20.9 Ba–Sn (3.56 to 3.86 Å), 1.3 Ba–Ca (4.19 Å) and 1.3 Sn–Sn (3.24 Å) bonds per nm², for the two new faces together.", "The slab is bare and stoichiometric. A learned potential (PET-OMat) chose its cut and starting positions, from which r²SCAN relaxed it. A reconstruction may have been missed, and no other thickness was tried.", "The values leave out spin–orbit coupling."], "caution": "The crystal's structure or ground state is in some doubt; see the notes after the results.", "structure": {"cell": {"a": 16.049, "b": 9.536, "c": 17.355}, "sites": [["Ba", "8d", 0.2181, 0, 0], ["Ba", "8f", 0, 0.1775, 0.4143], ["Ca", "16g", 0.1342, 0.0093, 0.2288], ["Sn", "8f", 0, 0.0675, 0.0857], ["Sn", "8f", 0, 0.2204, 0.7181], ["Sn", "16g", 0.1186, 0.1876, 0.5929], ["Sn", "16g", 0.2246, 0.236, 0.3353]], "relaxed_in": "r²SCAN", "starting_structure": "a measured one from the Crystallography Open Database", "slab": {"atoms": 40, "thickness_A": 17.4, "surface_cell": {"a": 9.33, "b": 9.33, "gamma": 118.6}}}, "values": {"surface_energy_J_per_m2": 0.55, "work_function_eV": 2.08, "tensile_surface_stress_averaged_over_directions_N_per_m": 0.4, "outer_atoms_move_out_from_slab_middle_A": {"Ba": -0.5}}, "ground_state": {"method": "r²SCAN", "program": "dft", "energy_above_hull_meV_per_atom": 12, "magnetic_order": "none"}, "notes_on_the_results": {"notes": ["Another cut of this face gives 0.61 J/m², as the mean of its two sides.", "The remaining notes are on the crystal's structure and ground state.", "The ground state's bands, in r²SCAN, touch or overlap only slightly, and that functional can close a real gap."]}, "run_times": {"this_property": ["The learned potential PET-OMat, first guess at the structure, which DFT may not use (40 atoms): 12 s on 4 vCPUs (AMD EPYC).", "The learned potential PET-OMat, screening and relaxations of candidate slabs, 4 runs: from 1.9 min (at most 112 atoms, 1 face) to 6.9 min (at most 112 atoms, 7 faces) on 16 vCPUs, summing to 16 min.", "r²SCAN relaxation in a fixed cell, 6 runs (cell with vacuum): from 56 s (40 atoms, 16 k-points, 5 steps) to 8.6 min (80 atoms, 12 k-points, 9 steps) on 16 vCPUs (AMD EPYC), summing to 25 min.", "r²SCAN single point, 9 runs: from 56 s (40 atoms, 144 k-points) to 5.7 min (80 atoms, 24 k-points, cell with vacuum) on 16 vCPUs (AMD EPYC), summing to 28 min.", "Together these used 18 vCPU-hours.", "These runs were for 6 cuts of its faces together."]}}